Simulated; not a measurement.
{"step": "Rh(cyclo[CH2CHCHCHCHCH])(MeCp)* → Rh(MeCp)* + cyclo[CH2CHCHCHCHCH]*", "abbreviations": {"MeCp": "methylcyclopentadienyl, C6H7"}, "face": "Rh(100)", "about": "Part of a network of reactions for the thermal atomic layer deposition of Rh on itself. The slab was cut from the crystal at rev-vdW-DF2's lattice (a = 3.811 Å), and is 7.6 Å thick, with its lowest 60% of atoms held. In rev-vdW-DF2 its surface energy is 14% above that of the lowest face that was tried, (111). In rev-vdW-DF2's tests of this slab with Cl, CO and an adatom, a finer k-mesh than the energies' moved an energy of adsorption by up to 0.01 eV (0.6%), a wider cell (where the site was the same) by 0.007 eV (0.4%), and more held layers by 0.02 eV (1.1%), where the percentages are of those energies' mean size.", "method": "Plane-wave PAW DFT in our DFT code. rev-vdW-DF2 made the structures and vibrations, from starts that learned potentials proposed, and r²SCAN+rVV10, optB88-vdW and RPBE are single points on those structures. optB88-vdW is close kin to rev-vdW-DF2, so their agreement shows little, and RPBE has no dispersion, so it binds large fragments too weakly. A star marks what is adsorbed. Each fragment is alone in its cell on a clean face, where a film that grows is crowded and rough. Energies are electronic, with no zero-point energy unless they say so. The slab is Rh125, with its lowest 75 atoms held, in a cell of 1.82 nm² by 25 Å, with a dipole correction. Its k-mesh is 2×2 shifted for structures and 3×3 shifted for energies, which are extrapolated from a Gaussian smearing of 0.2 eV. Each energy had a search for lower electronic states. rev-vdW-DF2's also tested for a magnet, and the other methods have spin only where it found one. Wavenumbers are with the slab held still, so by the reduced mass the stretch of a bond to one of its atoms is too low, by up to about half where that atom is much the lighter. Reactants and products are each at their lowest found, and apart, from runs that aren't among those timed here. Atoms count as bonded within 1.22 times the sum of their covalent radii plus 0.1 Å, and hollows of different stacking aren't told apart.", "search": "The learned potential PET-MAD began 32 scans, and refined the lowest, which it also tried at 24 other places. Another learned potential climbed from 32 copies of the lowest tops. DFT tried 1 of the lowest paths, and a lower one may exist. Moves between sites and conformers are taken to be faster than the step. One calculator jumped between all these structures, which is the likely cause of any warning on its trajectory's energy.", "known_errors": ["Against 15 barriers of small molecules on Ru, Rh, Ir and NiAl, derived from measurements (three are those of functionals that match molecular beams, one of them RPBE), the mean absolute error was 0.41 eV (46% of the mean size) in rev-vdW-DF2, 0.50 (55%) in r²SCAN+rVV10, 0.35 (39%) in optB88-vdW and 0.16 (18%) in RPBE. On average rev-vdW-DF2 put the 7 from the gas 0.56 eV (77%) too low, the 5 splittings on the surface 0.29 eV (31%) too low and the 3 recombinations 0.28 eV (22%) too high. In rev-vdW-DF2, 29 differences between them of over 0.2 eV (0.87 on average) were 58% off, and 86% had the right sign. So rev-vdW-DF2 missed our pass mark (0.2 eV and 25%, with differences under 50% off and 85% right in sign). RPBE met it. Trends between faces are barely tested. No measured case had a halogen, a precursor or a large ligand, or was on Mo or a silicide.", "In all 26 whole reactions that were checked against tabulated enthalpies (of metal halides, carbonyls and RuO₄), all four methods put the way from the gaseous precursor to the film too far uphill, by a mean 1.6 to 1.9 eV a molecule (47% to 57% of the mean size). Their spread doesn't show this error, and how it's shared among the steps is unknown.", "A random 162 steps were searched again on PET-MAD alone, about three times as hard and from another seed. In rev-vdW-DF2 its top was over 0.1 eV lower (about 14% of a typical barrier) in 24, and that much higher in 11. Only 10 of the lower ones were converged saddles that lead to the products, and those were at most 0.5 eV lower.", "As a test of the program alone, VASP made r²SCAN+rVV10 single points on the same structures for 1099 steps of smaller fragments without spin. Its barriers differed from our DFT code's by a mean 0.004 eV (0.6% of their mean size), and by at most 0.03."], "outcome": "The top is a saddle that was converged on DFT's forces, with a negative curvature along its mode. DFT relaxations from its two sides gave the structures before and after it. Those could stop at 0.05 eV/Å, so either may be a shelf and no true minimum.", "top_above_the_reactants_eV": {"rev-vdW-DF2": 0.36, "r²SCAN+rVV10": 0.36, "optB88-vdW": 0.39, "RPBE": 0.55, "range": "0.19 eV, 46% of their mean size (0.03 eV without RPBE)"}, "reaction_energy_eV": {"rev-vdW-DF2": -0.47, "r²SCAN+rVV10": -0.52, "optB88-vdW": -0.45, "RPBE": -0.37, "range": "0.15 eV, 33% of their mean size (0.07 eV without RPBE)", "signs": "agree"}, "rates": {"about": "By transition-state theory, at kT/h over the highest in free energy of the top and the two sides, with no tunnelling, diffusion or count of equivalent paths. Where two fragments meet, a constant is per site, and is to be multiplied by both coverages. The adsorbate's atoms vibrate harmonically on a rigid slab, with imaginary modes and those under 50 cm⁻¹ raised to that, which understates the entropy of what is loosely bound.", "°C": [200, 300, 400], "forward": {"rev-vdW-DF2_zero_point_change_to_the_top_eV": -0.03, "rev-vdW-DF2_prefactor_over_the_top_at_300_°C_per_s": "2.1e+12", "log10_rate_constant_per_s": {"rev-vdW-DF2": [8.8, 9.5, 9.9], "r²SCAN+rVV10": [8.9, 9.5, 9.9], "optB88-vdW": [8.5, 9.2, 9.7], "RPBE": [6.8, 7.8, 8.5], "range": [2.1, 1.7, 1.4], "range_without_RPBE": [0.4, 0.3, 0.2]}}, "backward": {"rev-vdW-DF2_zero_point_change_to_the_top_eV": -0.05, "rev-vdW-DF2_prefactor_over_the_top_at_300_°C_per_s": "2.5e+12", "log10_rate_constant_per_s": {"rev-vdW-DF2": [4.0, 5.5, 6.6], "r²SCAN+rVV10": [3.5, 5.1, 6.2], "optB88-vdW": [4.0, 5.5, 6.5], "RPBE": [3.1, 4.8, 5.9], "range": [0.9, 0.7, 0.7], "range_without_RPBE": [0.5, 0.4, 0.4]}}}, "in_rev-vdW-DF2": {"apart": {"Rh(cyclo[CH2CHCHCHCHCH])(MeCp)*": "Rh to 4 Rh; C to 1 Rh (×8)", "Rh(MeCp)*": "Rh to 4 Rh; C to 1 Rh (×5)", "cyclo[CH2CHCHCHCHCH]*": "C to 2 Rh; C to 1 Rh (×4)"}, "along_the_path": {"before": {"eV_against_the_top_on_the_structures_mesh": -0.22, "parting_Rh1–C19_Å": 2.54, "bonded": "Rh to 4 Rh; C to 1 Rh (×9)"}, "top": {"eV_against_the_top_on_the_structures_mesh": 0.0, "parting_Rh1–C19_Å": 3.17, "bonded": "Rh to 4 Rh; C to 1 Rh (×8); C to 2 Rh"}, "after": {"eV_against_the_top_on_the_structures_mesh": -0.1, "parting_Rh1–C19_Å": 3.65, "bonded": "Rh to 4 Rh; C to 1 Rh (×9)"}}, "at_the_top": {"bonds_to_the_slab_Å": {"Rh1–Rh(s)": [2.48, 2.53, 2.62, 2.67], "C6–Rh(s)": [2.11], "C7–Rh(s)": [2.28], "C11–Rh(s)": [2.26], "C13–Rh(s)": [2.1], "C15–Rh(s)": [2.18], "C17–Rh(s)": [2.15], "C19–Rh(s)": [2.42, 2.53], "C24–Rh(s)": [2.13], "C26–Rh(s)": [2.2]}, "own_bonds_Å": {"C2–C6": 1.51, "C6–C7": 1.48, "Rh1–C9": 2.02, "C7–C9": 1.47, "C9–C11": 1.47, "C6–C13": 1.49, "C11–C13": 1.48, "C15–C17": 1.46, "C17–C19": 1.44, "C19–C21": 1.52, "C21–C24": 1.51, "C15–C26": 1.43, "C24–C26": 1.46}, "bader_charge_e": -0.42, "bader_charges_e": {"Rh1": 0.06, "C2": 0.02, "C6": -0.06, "C7": -0.11, "C9": -0.11, "C11": -0.1, "C13": -0.1, "C15": -0.08, "C17": -0.08, "C19": -0.12, "C21": 0.04, "C24": -0.08, "C26": -0.08}, "work_function_eV": {"clean": 5.37, "with_it": 4.34}, "d_band_centre_of_the_bonded_atoms_when_clean_eV": -1.69, "largest_move_of_a_slab_atom_Å": 0.2, "wavenumbers_cm-1": "62i 82 101 107 110 118 131 148 179 185 232 236 268 299 302 338 340 384 411 465 473 518 533 575 585 663 721 751 760 765 778 792 802 817 854 863 867 869 897 903 918 931 935 965 990 992 995 1048 1091 1096 1111 1126 1172 1207 1221 1227 1268 1281 1320 1325 1342 1343 1364 1380 1408 1408 1415 2655 2686 2790 2875 2923 2974 2984 2997 3014 3028 3036 3049 3057 3059", "structure_Å": "Rh1 0.00 0.00 1.73; C2 1.37 5.19 2.86; H3 1.11 5.06 3.92; H4 2.46 5.16 2.76; H5 1.02 6.19 2.55; C6 0.70 4.10 2.04; C7 1.17 2.70 2.16; H8 2.15 2.51 2.61; C9 0.01 1.87 2.51; H10 0.04 1.25 3.46; C11 -1.20 2.64 2.19; H12 -2.16 2.42 2.68; C13 -0.79 4.05 2.00; H14 -1.36 4.84 2.50; C15 -4.44 -3.25 2.18; H16 -5.41 -3.60 2.53; C17 -4.21 -1.81 2.14; H18 -5.02 -1.16 2.52; C19 -2.86 -1.32 2.14; H20 -2.75 -0.28 2.48; C21 -1.81 -2.28 2.68; H22 -1.94 -2.32 3.78; H23 -0.76 -1.92 2.53; C24 -1.95 -3.69 2.13; H25 -1.24 -4.40 2.56; C26 -3.34 -4.16 2.14; H27 -3.52 -5.21 2.40; Rh(s) -1.46 1.63 0.19; Rh(s) -1.49 -1.15 0.03; Rh(s) 1.34 1.61 0.17; Rh(s) 1.32 -1.17 -0.01; Rh(s) 1.26 4.28 0.02; Rh(s) -1.41 4.28 0.01; Rh(s) -4.17 -3.88 0.11; Rh(s) -4.14 -1.15 0.10; Rh(s) -1.46 -3.82 0.07"}}, "notes": ["Whatever has over nine atoms other than H is in a wider cell than the rest. Each energy is taken against its own cell's clean slab."], "notes_on_the_results": {"doubts": ["Rh(MeCp)* has a ligand that touches its Rh only by another atom than the usual C, which is 3.08 Å away.", "Rh(MeCp)* has a ring that lies on the slab, and holds its Rh by only one carbon, so it's well on the way to splitting."]}, "run_times": ["a search for a fragment's poses with the learned potential PET-MAD (152 atoms): 1,945 s on 16 vCPUs (AMD EPYC).", "a search for a step's saddles with the learned potential PET-MAD (152 atoms): 3,925 s on 16 vCPUs (Intel Xeon).", "rev-vdW-DF2 search for a saddle and its ends in our DFT code, with the learned potential PET-MAD choosing the steps (152 atoms): 2,881 s on 16 vCPUs (Intel Xeon).", "rev-vdW-DF2 relaxation of a slab in our DFT code (125 atoms): 209 s on 16 vCPUs (Intel Xeon).", "a run of our DFT code that needed more memory, 2 runs (125 to 152 atoms): 386 to 912 s each on 16 vCPUs (AMD EPYC, Intel Xeon).", "rev-vdW-DF2 single point on a slab in our DFT code, with a search for lower electronic states, 2 runs (125 to 152 atoms): 798 to 1,073 s each on 32 vCPUs (Intel Xeon).", "r²SCAN+rVV10 single point on a slab in our DFT code, with a search for lower electronic states, 2 runs (125 to 152 atoms): 431 to 561 s each on 16 vCPUs (AMD EPYC, Intel Xeon).", "optB88-vdW single point on a slab in our DFT code, with a search for lower electronic states, 2 runs (125 to 152 atoms): 151 to 170 s each on 16 vCPUs (AMD EPYC).", "RPBE single point on a slab in our DFT code, with a search for lower electronic states, 2 runs (125 to 152 atoms): 136 to 285 s each on 16 vCPUs (AMD EPYC, Intel Xeon).", "rev-vdW-DF2 single point on a slab in our DFT code, with a search for lower electronic states (125 atoms): 210 s on 16 vCPUs (Intel Xeon).", "searches for saddles and their ends with a learned potential, and not DFT (152 atoms): 20 s on one shared H100.", "rev-vdW-DF2 force constants of an adsorbate by finite differences in our DFT code, 5 runs (152 atoms): 1,715 to 3,026 s each on 16 vCPUs (AMD EPYC, Intel Xeon)."]}